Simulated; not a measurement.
{"formula": "Ti2Pt9Cu", "space_group": "P4/mmm", "property": "electric field gradients and quadrupole couplings", "method": {"name": "r²SCAN", "program": "dft", "known_error": "These runs use's own PAW data, which differ from the ground state's."}, "notes": ["The gradients are for atoms at rest. Vzz is the tensor's principal value of largest size. A coupling is the size of eQVzz/h, for the isotope's tabulated quadrupole moment Q (Stone, IAEA, INDC(NDS)-0833, 2021). A site's number counts its element's sites in the structure's order.", "Spin–orbit coupling is left out, which can move the gradients at and beside Pt. In our tests it moved some heavy elements' by next to nothing, and Bi's in Bi₂Se₃ by over half."], "caution": "Some of these results are doubtful; see the notes after them.", "structure": {"cell": {"a": 3.904, "c": 11.676}, "sites": [["Ti", "2g", 0, 0, 0.3253], ["Pt", "1c", 0.5, 0.5, 0], ["Pt", "2e", 0, 0.5, 0.5], ["Pt", "2h", 0.5, 0.5, 0.3338], ["Pt", "4i", 0, 0.5, 0.1675], ["Cu", "1a", 0, 0, 0]], "relaxed_in": "r²SCAN", "starting_structure": "a calculated one from the Alexandria database"}, "values": {"sites": {"Ti": {"Vzz_1e21_V_per_m2": -0.08, "asymmetry": 0.0, "isotope": "49Ti", "quadrupole_coupling_size_MHz": 0.503, "highest_NQR_line_MHz": 0.108}, "Pt1": {"Vzz_1e21_V_per_m2": -2.28, "asymmetry": 0.0, "Vzz_axis": "along c"}, "Pt2": {"Vzz_1e21_V_per_m2": -4.97, "asymmetry": 0.32, "Vzz_axis": "at right angles to c"}, "Pt3": {"Vzz_1e21_V_per_m2": -7.53, "asymmetry": 0.0, "Vzz_axis": "along c"}, "Pt4": {"Vzz_1e21_V_per_m2": -5.91, "asymmetry": 0.61, "Vzz_axis": "at right angles to c"}, "Cu": {"Vzz_1e21_V_per_m2": 1.19, "asymmetry": 0.0, "isotope": "63Cu", "quadrupole_coupling_size_MHz": 6.33, "highest_NQR_line_MHz": 3.17}}}, "ground_state": {"method": "r²SCAN", "program": "dft", "energy_above_hull_meV_per_atom": 0, "magnetic_order": "none"}, "notes_on_the_results": {"notes": ["At Pt1, a coarser mesh of k-points changes the gradient by 15%.", "By Löwdin's projections in the DFT code, Pt2's d orbitals hold 8.96 electrons, and dxy + dx²−y² − (dxz + dyz)/2 − dz² is +0.05, with z along the axis of Vzz; Pt3's d orbitals hold 8.94 electrons, and dxy + dx²−y² − (dxz + dyz)/2 − dz² is +0.02, with z along the axis of Vzz; Pt4's d orbitals hold 8.95 electrons, and dxy + dx²−y² − (dxz + dyz)/2 − dz² is +0.05, with z along the axis of Vzz. These counts move charge from anions to cations, so they compare only between sites with like neighbours, and to about 0.03 electron. A positive imbalance makes Vzz more positive, but uneven p orbitals, which aren't counted, often outweigh it.", "The gradient at Pt1, Pt2, Pt3 and Pt4 is what is left of large parts that cancel.", "At Ti and Cu, a coarser mesh of k-points may change the gradient by up to a quarter, or by 0.04 × 10²¹ V/m² where it is small.", "We haven't compared a gradient at Pt1, Pt2, Pt3 and Pt4 with measurement, so the known error doesn't cover it."]}, "run_times": {"this_property": ["r²SCAN single point with electric field gradients (12 atoms, 1,024 k-points): 3.3 min on 4 vCPUs (Intel Xeon).", "r²SCAN single point with electric field gradients on a coarser k-mesh as a check (12 atoms, 486 k-points): 41 s on 4 vCPUs (Intel Xeon).", "r²SCAN single point (12 atoms, 486 k-points): 43 s on 4 vCPUs (AMD EPYC).", "Together these used 19 vCPU-minutes."]}}